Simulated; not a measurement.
{"formula": "Y3MgRhPt2Zn2", "space_group": "Amm2", "property": "Bader charges", "method": {"name": "r²SCAN, with Bader's analysis of the density", "program": "our DFT code", "known_error": "In our tests on over 100 crystals, our DFT code's and VASP's mean charges of an element differed by 0.01 e in the median, and by about 0.3 e at most, in perchlorates, where our DFT code's match a calculation with all the electrons."}, "notes": ["A Bader charge is not an oxidation state: in a salt it's usually smaller, and in an alloy it also counts how the atoms share the space.", "Our own script averages the atoms' charges, and gives any maximum of the density on a bond between two like atoms of a non-metal or metalloid to those atoms.", "Electrons between the atoms, as in an electride, count as an atom's unless the density has a maximum there.", "The values leave out spin–orbit coupling."], "values": {"mean_charges_e": {"Y": 1.71, "Mg": 1.45, "Rh": -1.86, "Pt": -2.18, "Zn": -0.18}, "mean_basin_volumes_Å3": {"Y": 15.3, "Mg": 7.0, "Rh": 27.8, "Pt": 31.5, "Zn": 17.4}}, "structure": {"cell": {"a": 3.882, "b": 12.635, "c": 7.282}, "sites": [["Y", "2a", 0, 0, 0], ["Y", "4d", 0, 0.2119, 0.4142], ["Mg", "2b", 0.5, 0, 0.3777], ["Rh", "2a", 0, 0, 0.6278], ["Pt", "4e", 0.5, 0.1625, 0.1198], ["Zn", "4e", 0.5, 0.125, 0.7285]], "relaxed_in": "r²SCAN", "starting_structure": "a calculated one from the Open Quantum Materials Database"}, "ground_state": {"method": "r²SCAN", "program": "our DFT code", "energy_above_hull_meV_per_atom": 8, "magnetic_order": "none"}, "run_times": {"this_property": ["Our DFT code, r²SCAN single point with Bader charges (9 atoms, 540 k-points): 46 s on 4 vCPUs (AMD EPYC)."]}}